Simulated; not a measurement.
{"formula": "Tl2PbCu(NO2)6", "space_group": "Fmmm", "property": "magnetic ground state among collinear orders", "method": {"name": "r²SCAN", "program": "dft", "known_error": "On insulators without a U in our tests, it told rightly whether a magnet has a net moment or is an antiferromagnet in 124 of 135, missed measured ordered moments by 0.4 μB on average, and gave an order to 9 of 22 that really have none. Its competing phases and elements may have used one too. Put on one zero, their energies agreed within 0.13 meV per atom in nine of ten, but about one magnetic run in fifty ended in another state."}, "notes": ["The moments are spins alone, and a site's is that within a sphere whose radius is about 0.4 of its atom's shortest bond.", "A label such as N2 counts that element's sites, in the structure's order.", "The values with spin–orbit coupling rest on a further run, with no atom moved and the spins started along c. All the others leave it out."], "caution": "Some of these results are doubtful; see the notes after them.", "values": {"magnetic_order": "ferromagnetic", "kind_of_order_is_decided_in_this_method": false, "net_moment_μB_per_formula_unit": 1.0, "magnetisation_T": 0.038, "site_moments_μB": {"Cu": 0.54, "N2": 0.04, "N1": 0.04}, "with_spin_orbit": {"sizes_of_spin_moments_μB": {"Cu": 0.54}, "net_spin_moment_μB_per_formula_unit": 1.0}, "without_it_on_the_same_k_points": {"sizes_of_spin_moments_μB": {"Cu": 0.54}, "net_spin_moment_μB_per_formula_unit": 1.0}, "list_of_orders_from_another_structure_or_filling": [{"order": "spins opposed in none of the Cu–Cu pairs at 7.44 Å and all at 7.63 Å", "energy_meV_per_magnetic_atom": -0.1}, {"order": "parallel spins", "energy_meV_per_magnetic_atom": 0}, {"order": "spins opposed in all of the Cu–Cu pairs at 7.44 Å and none at 7.63 Å", "energy_meV_per_magnetic_atom": 0.3}, {"order": "spins opposed in all of the Cu–Cu pairs at 7.44 Å and all at 7.63 Å", "energy_meV_per_magnetic_atom": 0.4}]}, "structure": {"cell": {"a": 10.504, "b": 10.538, "c": 11.065}, "sites": [["Tl", "8f", 0.25, 0.25, 0.25], ["Pb", "4a", 0, 0, 0], ["Cu", "4b", 0, 0, 0.5], ["N", "8g", 0.3063, 0, 0], ["N", "8h", 0, 0.3061, 0], ["N", "8i", 0, 0, 0.2898], ["O", "16m", 0, 0.1009, 0.2302], ["O", "16n", 0.2457, 0, 0.0964], ["O", "16o", 0.1015, 0.2457, 0]], "relaxed_in": "r²SCAN", "starting_structure": "a measured one from the Crystallography Open Database"}, "ground_state": {"method": "r²SCAN", "program": "dft", "energy_above_hull_meV_per_atom": 130}, "notes_on_the_results": {"notes": ["By their coarse meshes of k-points, the list's energies can be several meV off.", "The runs in the list of orders had another structure, spin state or filling of the orbitals than the ground state, so their energies don't measure the coupling of its spins.", "The crystal's relaxation began in space group Fm-3 with 22 atoms in the primitive cell, and didn't keep that symmetry.", "The magnetic order is undecided, since the lowest states are too close to rank with confidence. One of them has opposed spins and no net moment, and the values are for another. The spins lie 7.4 Å or more apart and hardly couple, so they would be paramagnetic at all but the lowest temperatures.", "No state is clearly lower than this one, of those found from 13 collinear starts. The list's distances and energies, per Cu, are from rougher runs with fewer k-points, on one structure close to the final one. With the two compared states relaxed and with the full k-points, the best other state lies 0.1 meV per Cu lower. That is so slight that parallel spins are shown by convention.", "The starting structure's symmetry leaves electrons in a partly filled degenerate level, so strains that split it were tried too, and led to this state.", "Parallel spins gain 131 meV per Cu on leaving the crystal's symmetry, under which the electrons share a degenerate level's orbitals equally. That comes from filling some of those orbitals rather than others, together with the distortion, and mostly from the filling if the atoms hardly move.", "Without a U, the gap in r²SCAN of a compound with moments on an open d shell can be several times too narrow."]}}